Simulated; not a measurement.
{"formula": "TiO2", "space_group": "Pbca", "property": "point defect", "of": {"defect": "N on O's site", "site": ["O", "8c", 0.1829, 0.5103, 0.3511]}, "method": {"name": "HSE06 supercell at one k-point, with the atoms held where r²SCAN left them after a search in PBEsol, and corrected for its size", "program": "VASP 6.6.1, with our DFT code for the band gap and the permittivities, and pydefect 0.10.1 for the correction", "known_error": "Only two deep acceptors' levels were checked, which were 0.06 and 0.13 eV deeper than measured."}, "notes": ["VASP then ran HSE06 on six of the defect's structures and on the perfect cell, with the atoms held. Those are the states that were stable in r²SCAN or might become so, and the hybrid hasn't tested any other charge. The valence-band top is the perfect cell's highest level, moved by r²SCAN's step from its k-point to the true top, and the gap of 3.9 eV is HSE06's by our DFT code.", "In such a compound of Ti, HSE06's gap may be too wide as well as too narrow, and the levels' depths err with it.", "The remaining notes are on the crystal's structure and ground state.", "The gap in r²SCAN is typically 20 to 30% too narrow, by our tests."], "caution": "Some of these results are doubtful; see the notes after them.", "values": {"host_band_gap_eV": 3.87, "stable_charges": [3, -1], "further_charges_may_be_stable": true, "transition_levels": [{"charges": "+3/-1", "above_valence_band_eV": 1.91, "below_conduction_band_eV": 1.96}]}, "structure": {"cell": {"a": 5.135, "b": 9.189, "c": 5.454}, "sites": [["Ti", "8c", 0.1382, 0.129, 0.0944], ["O", "8c", 0.0353, 0.7302, 0.11], ["O", "8c", 0.1829, 0.5103, 0.3511]], "relaxed_in": "r²SCAN", "starting_structure": "a measured one from the Crystallography Open Database"}, "ground_state": {"method": "r²SCAN", "program": "our DFT code", "energy_above_hull_meV_per_atom": 0, "magnetic_order": "none"}, "notes_on_the_results": {"notes": ["Charges from +3 to −1 were calculated, in a supercell of 96 atoms whose images lie 10.7 Å apart. There, at one mean-value k-point, away from Γ, VASP relaxed 14 defect structures with PBEsol, and then, with r²SCAN, the best at each charge that the defect held. A relaxation stops, often at its first step in the second functional, once it is predicted to gain under 4 meV more in the first or 8 meV in the second, and that gain is counted. One that runs out of steps may have up to 50 meV left. The size correction (after Kumagai and Oba) uses a static permittivity of 51 to 78 by axis. Of two sites it is on the one that is lowest at a charge of −1, by 0.03 eV in PBEsol. Its other charges were started only there, and on another site its levels may differ.", "As the Fermi level rises through the gap, the defect's charge goes from +3 to −1. (+3/−1) lies 1.91 eV above the valence-band top and 1.96 eV below the conduction-band bottom. It takes more than one electron at once (negative U), and there the charge +2 lies 0.30 eV higher, +1 lies 0.32 eV higher and 0 lies 0.29 eV higher.", "Counting from the valence-band top, the study from r²SCAN's energies, in the same gap, has (+3/−1) at 1.71 eV.", "At a charge of −1, it has 3 Ti at 1.86 to 1.92 Å, where O had 3 Ti at 1.86 to 2.00 Å. At a charge of +3, it has 2 O at 1.47 Å and 1 Ti at 1.97 Å, where O had 3 Ti at 1.86 to 2.00 Å (of which 2 Ti are now 2.72 to 3.10 Å away), and lies 1.2 Å off the site.", "No charge more positive than +3 was calculated, though it may reach one, so a level may be missing. Only the nearest neighbours are listed, so longer bonds may be left out.", "Another form of this crystal is 5 meV per atom lower, so this one may be unstable to a distortion that this supercell can't hold."]}, "run_times": {"this_property": ["Our DFT code, r²SCAN single point (24 atoms, 36 k-points): 10 s on 4 vCPUs (AMD EPYC).", "Our DFT code, HSE06 single point with band energies (24 atoms, 54 k-points, bands at 1 k-point): 77 s on 16 vCPUs (AMD EPYC).", "Our DFT code, r²SCAN single point with band energies (24 atoms, 72 k-points, bands at 4 k-points): 15 s on 4 vCPUs (AMD EPYC).", "Our DFT code, r²SCAN DFPT Γ-point phonons, permittivity and Born charges with their ground state (24 atoms, 72 k-points, further k-points of its own for the field's response): 79 s on 16 vCPUs (AMD EPYC).", "pydefect, finite-size charge corrections, 26 runs: 2 to 4 s each on 4 vCPUs, summing to 66 s.", "Its runs, timed or not, include those on the perfect crystal, and the semilocal search for the defect's structures."]}}